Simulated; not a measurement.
{"formula": "Co3Al2Si3O12", "space_group": "Ia-3d", "property": "the elastic constants, and the bulk, shear and Young's moduli, in a hybrid", "method": {"name": "small strains in a hybrid, starting from the crystal as relaxed in B3LYP", "program": "dft", "run_in": "B3LYP", "as_run": ["The DFT code strained the relaxed crystal in B3LYP. Its stresses aren't corrected for its coarse k-mesh, since we make no such correction for a magnetic insulator."], "in_general": "The crystal is strained slightly along each independent direction, in the hybrid that relaxed it and its own magnetic order. Each cell's atoms are relaxed on a coarse k-mesh, and r²SCAN's change of stress on a fine one corrects for that, except in a magnetic or correlated insulator, or where a strain nearly closes r²SCAN's gap. The moduli are Hill's means at 0 K. The DFT code relaxes the crystal and each strained cell's atoms, and gives the stresses. Our own scripts combine them and fit the constants."}, "notes": ["The DFT code strained the relaxed crystal in B3LYP. Its stresses aren't corrected for its coarse k-mesh, since we make no such correction for a magnetic insulator."], "values": {"bulk_modulus_in_GPa": 162, "shear_modulus_in_GPa": 81, "Young's_modulus_in_GPa": 208}, "structure": {"cell": {"a": 11.542}, "sites": [["Co", "24c", 0.125, 0, 0.25], ["Al", "16a", 0, 0, 0], ["Si", "24d", 0.375, 0, 0.25], ["O", "96h", 0.0339, 0.0497, 0.6531]], "relaxed_in": "B3LYP", "starting_structure": "a measured one from the Crystallography Open Database"}, "notes_on_the_results": {"notes": ["Elastic constants in GPa (atoms relaxed under strains of about 1%): C₁₁ = 275, C₁₂ = 105, C₄₄ = 77.8.", "A polycrystal, by Hill's mean: bulk modulus 162 GPa, shear modulus 80.8 GPa, Young's modulus 208 GPa, Poisson's ratio 0.29."]}, "run_times": {"this_calculation": ["B3LYP relaxation in a fixed cell for the elastic constants, 3 runs (80 atoms, 2 k-points, spin-polarised): from 62 s (1 step) to 4.1 min (8 steps) on 16 vCPUs (Intel Xeon), summing to 7.7 min."]}}